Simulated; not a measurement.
{"formula": "AgZn3Al2", "space_group": "Pmc2_1", "property": "optical response and colour of a metal", "method": {"name": "r²SCAN", "program": "dft", "known_error": "In our tests on 21 metals, its reflectance near 633 nm missed the measured one by 4 percentage points in the median, but by 19 to 28 in copper, TiN and AuAl₂, and in an earlier test by 38 in VN."}, "notes": ["The spectrum is that of independent particles, without local fields or spin–orbit coupling. The free electrons' damping isn't calculated, but taken as 0.1 eV. The transitions between bands are smeared by 0.1 eV, and their lifetimes, which would smooth peaks and dips, are left out.", "A reflectance is a flat surface's at normal incidence, and the colour is that of its mirror reflection in daylight. They and ε are means over polarisations. The film is free-standing and has that mean ε, and the sunlight is AM1.5G. The sphere is far smaller than the wavelength, and a value for a range is a mean over photon energy.", "The lowest plasmon is taken as the first energy at which ε₁ rises through zero with an ε₂ under 2, or under 5 if that zero is sharp. The strongest peak of energy loss can lie far higher. Over 8 eV ε₁ often grazes zero, so the plasmon can be many eV wide, and another zero could have counted. Its energy hasn't been tested against measurement."], "values": {"unscreened_plasma_energy_of_free_electrons_eV": 7.23, "least_unscreened_plasma_energy_over_polarisations_eV": 4.95, "polarisation_of_plasmon_and_onset": "along a", "lowest_plasmon_eV": 13.0, "interband_onset_eV": null, "reflectance_percent": {"450 nm": 84, "550 nm": 84, "633 nm": 83, "650 nm": 82}, "permittivity_at_633_nm": {"ε1": -38, "ε2": 38}, "interband_ε2": {"0.5 eV": 161, "0.75 eV": 97, "1 eV": 64, "1.25 eV": 48, "1.5 eV": 51, "2 eV": 35, "3 eV": 9.8, "5 eV": 1.8}, "plasmonic_quality_−ε1/ε2_at_633_nm": 0.99, "colour_CIELAB": {"L*": 93, "a*": 0, "b*": 0, "C*": 1}, "sunlight_absorbed_by_an_opaque_piece_percent": 17, "daylight_through_a_10_nm_film_percent": 9, "width_of_hyperbolic_range_eV": 0.0, "absorption_of_a_small_sphere_in_water_um2_per_um3": {"400 to 700 nm": 4.7, "700 to 1350 nm": 1.6}, "mean_interband_ε2_from_800_to_2500_nm": 75}, "structure": {"cell": {"a": 4.705, "b": 7.993, "c": 4.929}, "sites": [["Ag", "2a", 0, 0.0902, 0], ["Zn", "2a", 0, 0.4228, 0.0057], ["Zn", "2b", 0.5, 0.0835, 0.6593], ["Zn", "2b", 0.5, 0.2519, 0.1499], ["Al", "2a", 0, 0.2498, 0.4958], ["Al", "2b", 0.5, 0.4179, 0.649]], "relaxed_in": "r²SCAN", "starting_structure": "a calculated one from the Alexandria database"}, "ground_state": {"method": "r²SCAN", "program": "dft", "energy_above_hull_meV_per_atom": 65, "magnetic_order": "none"}, "notes_on_the_results": {"notes": ["The free electrons' plasma energy is 7.23 eV (8.6 along a, 4.9 along b and 7.6 along c). The plasmon is given for light polarised along a, where the crystal conducts best. With the transitions between bands, the lowest plasmon lies at 13.00 eV, where that polarisation's ε₁ rises through zero and ε₂, with the free electrons' part, is 0.74.", "For light polarised along a, the ε₂ of the transitions between bands is already over 1 at 0.3 eV, the lowest energy that is looked at, so no onset is given. A clear window, in which it stays under 1 just above the plasmon, is looked for only where the plasmon lies under 5 eV.", "At 633 nm, depending on the polarisation, it reflects 87% along a, 78% along b and 83% along c, a contrast of 10 points by the unrounded values.", "The absorption of a small sphere of it in water has no strong, clear peak between 0.5 and 5 eV, but rises to 81 μm² per μm³ by 5 eV. The sphere's plasmon needs ε₁ near −3.5 and a small ε₂.", "From 1.12 eV to 1.62 eV, ε₁ is negative for one polarisation and positive for another. But to count as hyperbolic it has to be larger in size than ε₂ in both, and no such range is 0.05 eV wide. Within that stretch it comes nearest at 1.32 eV, where ε is −69 + 41i along a, 15 + 58i along b and −47 + 55i along c."]}, "run_times": {"this_property": ["r²SCAN single point with independent-particle optics (12 atoms, 336 k-points, 168-point k-mesh for the optics, 121 bands, k·p interpolation between the k-points): 2.3 min on 4 vCPUs (AMD EPYC)."]}}